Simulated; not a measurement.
{"formula": "HfRh2IrB", "space_group": "P4/mmm", "property": "Mössbauer parameters", "of": {"nucleus": "193Ir"}, "method": {"name": "r²SCAN", "program": "dft", "known_error": "These runs use's own PAW data, which differ from the ground state's."}, "notes": ["Spin–orbit coupling is left out, which can move the gradients at and beside Hf and Ir. In our tests it moved some heavy elements' by next to nothing, and Bi's in Bi₂Se₃ by over half."], "structure": {"cell": {"a": 4.112, "c": 4.105}, "sites": [["Hf", "1a", 0, 0, 0], ["Rh", "2e", 0, 0.5, 0.5], ["Ir", "1c", 0.5, 0.5, 0], ["B", "1d", 0.5, 0.5, 0.5]], "relaxed_in": "r²SCAN", "starting_structure": "a calculated one from the Alexandria database"}, "values": {"sites": {"Ir": {"isomer_shift_mm_per_s": -0.17, "quadrupole_splitting_mm_per_s": -2.72, "Vzz_1e21_V_per_m2": -17.6, "asymmetry": 0, "Vzz_axis": "along c (towards a neighbouring B)"}}}, "ground_state": {"method": "r²SCAN", "program": "dft", "energy_above_hull_meV_per_atom": 84, "magnetic_order": "none"}, "notes_on_the_results": {"notes": ["The parameters are for atoms at rest. Velocities are for the γ ray of 73 keV. The splitting has the sign of eQVzz, for the ground level's tabulated quadrupole moment Q of +751 mb (Stone, IAEA, INDC(NDS)-0833, 2021).", "By Löwdin's projections in the DFT code, Ir's d orbitals hold 8.00 electrons, and dxy + dx²−y² − (dxz + dyz)/2 − dz² is +0.33, with z along the axis of Vzz. These counts move charge from anions to cations, so they compare only between sites with like neighbours, and to about 0.03 electron. A positive imbalance makes Vzz more positive, but uneven p orbitals, which aren't counted, often outweigh it.", "The isomer shift is against Ir metal, from the density at the nucleus by a straight line that is fitted to the measured shifts of 7 sites. So few sites make the known error itself unsure, and five of them are complex ions, which we calculated in salts of our own choice."]}, "run_times": {"this_property": ["r²SCAN single point with electric field gradients (5 atoms, 5,488 k-points): 66 s on 4 vCPUs (Intel Xeon).", "r²SCAN single point with electric field gradients on a coarser k-mesh as a check (5 atoms, 2,560 k-points): 22 s on 4 vCPUs (Intel Xeon).", "r²SCAN single point (5 atoms, 1,296 k-points): 9 s on 4 vCPUs (AMD EPYC).", "Together these used 6.5 vCPU-minutes."]}}